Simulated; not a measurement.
{"formula": "EuGaSn", "space_group": "P6_3/mmc", "property": "optical response and colour of a metal", "method": {"name": "r²SCAN", "program": "dft", "known_error": "In our tests on 21 metals, its reflectance near 633 nm missed the measured one by 4 percentage points in the median, but by 19 to 28 in copper, TiN and AuAl₂, and in an earlier test by 38 in VN."}, "notes": ["The spectrum is that of independent particles, without local fields or spin–orbit coupling. The free electrons' damping isn't calculated, but taken as 0.1 eV. The transitions between bands are smeared by 0.1 eV, and their lifetimes, which would smooth peaks and dips, are left out.", "A reflectance is a flat surface's at normal incidence, and the colour is that of its mirror reflection in daylight. They and ε are means over polarisations. The film is free-standing and has that mean ε, and the sunlight is AM1.5G. The sphere is far smaller than the wavelength, and a value for a range is a mean over photon energy.", "The remaining notes are on the crystal's structure and ground state.", "r²SCAN puts Eu's filled 4f levels too high, which narrows the gap of a compound of divalent Eu or closes it, and its volume can be 5% too small.", "A non-collinear magnetic order, of which none was calculated, may be lower.", "r²SCAN can choose the wrong magnetic order in a metal."], "caution": "Some of these results are doubtful; see the notes after them.", "values": {"unscreened_plasma_energy_of_free_electrons_eV": null, "polarisation_of_plasmon_and_onset": "none, as they are those of the mean ε", "lowest_plasmon_eV": null, "interband_onset_eV": null, "reflectance_percent": {"450 nm": 52, "550 nm": 54, "633 nm": 55, "650 nm": 56}, "permittivity_at_633_nm": {"ε1": 8.8, "ε2": 25}, "interband_ε2": {"0.5 eV": 18, "0.75 eV": 20, "1 eV": 17, "1.25 eV": 17, "1.5 eV": 21, "2 eV": 24, "3 eV": 18, "5 eV": 6.8}, "colour_CIELAB": {"L*": 78, "a*": 0, "b*": 1, "C*": 1}, "sunlight_absorbed_by_an_opaque_piece_percent": 48, "daylight_through_a_10_nm_film_percent": 18, "width_of_hyperbolic_range_eV": 0.0, "absorption_of_a_small_sphere_in_water_um2_per_um3": {"400 to 700 nm": 12, "700 to 1350 nm": 3.0}, "mean_interband_ε2_from_800_to_2500_nm": 18}, "structure": {"cell": {"a": 4.517, "c": 18.171}, "sites": [["Eu", "2a", 0, 0, 0], ["Eu", "2b", 0, 0, 0.25], ["Ga", "4f", "1/3", "2/3", 0.1624], ["Sn", "4f", "1/3", "2/3", 0.6155]], "relaxed_in": "r²SCAN", "starting_structure": "a measured one from the Crystallography Open Database"}, "ground_state": {"method": "r²SCAN", "program": "dft", "energy_above_hull_meV_per_atom": 0, "magnetic_order": "antiferromagnetic", "kind_of_order_is_decided_in_this_method": false}, "notes_on_the_results": {"notes": ["In this method it is a semimetal, whose few free carriers depend on how the Fermi level is smeared. Their plasma energy comes out about 1.3 eV (1.4 across c and 1.3 along c), which is too rough to count as a value, and the plasmon gets none either.", "Up to 8 eV, the mean ε₂ of the transitions between bands has a local peak of 27 at 1.8 eV. It is already over 1 at 0.3 eV, the lowest energy that is looked at, so no onset is given.", "At 633 nm, by axis, ε is 16 + 27i across c and −4.7 + 20i along c. Depending on the polarisation, it reflects 54% across c and 59% along c, a contrast of 5 points.", "The absorption of a small sphere of it in water has no strong, clear peak between 0.5 and 5 eV, but rises to 69 μm² per μm³ by 5 eV. The sphere's plasmon needs ε₁ near −3.5 and a small ε₂.", "From 4.59 eV to 5.15 eV, ε₁ is negative for one polarisation and positive for another, and that is the widest of several such stretches. But to count as hyperbolic it has to be larger in size than ε₂ in both, and no such range is 0.05 eV wide. Within that stretch it comes nearest at 4.80 eV, where ε is −6.3 + 7.3i across c and 0.49 + 7.5i along c.", "These are the figures of the magnetic order that is given, and can change much with that order. The plasma energy and colour can be far off if the moments are false. Its magnetic order, with its orbitals, has less symmetry than the structure, and so adds to any difference between polarisations. Domains, or warmth, would average that part out. r²SCAN misplaces the f levels of Eu, so the transitions from or to them are unreliable.", "The remaining notes are on the crystal's structure and ground state.", "The magnetic order is undecided, since the lowest states are too close to rank with confidence.", "Spin–orbit coupling takes the ground state's density of states at the Fermi level from 0.22 to 0.34 per eV per atom."]}, "run_times": {"this_property": ["r²SCAN single point with independent-particle optics (24 atoms, 216 k-points, 271 empty bands, spin-polarised): 10 h on 16 vCPUs (AMD EPYC)."]}}